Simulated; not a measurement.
{"formula": "Mg3WN4", "space_group": "Pmn2_1", "property": "infrared spectrum", "method": {"name": "r²SCAN, from the harmonic vibrations at Γ and the Born charges", "program": "dft", "known_error": "In our tests of r²SCAN on 200 measured infrared and Raman lines of 41 crystals, half of the frequencies were within 1.6% and nine in ten within 7%, soft ones worst, but no intensity was compared with a measurement."}, "notes": ["By symmetry, the optical modes are 10A2, seen in Raman spectra alone; and 13A1 + 9B1 + 13B2, seen in both Raman and infrared spectra.", "The lines are at their harmonic, transverse frequencies. Stability away from Γ wasn't calculated. Only some are described one by one, mostly the strongest. Intensities are areas, averaged over directions and for a mole of the formula as it's written. A relative one has the largest as 100, and is null where symmetry forbids the line. Brackets give the direction of the field that is absorbed. Only the main shares of the kinetic energy are given. A line with no motion named may still stretch bonds.", "The values leave out spin–orbit coupling.", "The remaining notes are on the crystal's structure and ground state.", "The gap in r²SCAN is typically 20 to 30% too narrow, by our tests."], "values": {"infrared_active_lines": 35, "strongest_line_cm-1": 719, "its_intensity_km_per_mol": 1785, "total_intensity_km_per_mol": 7505, "highest_polar_longitudinal_frequency_cm-1": 917, "lines": [{"frequency_cm-1": 124, "symmetry": "A2", "relative_intensity": null, "raman_active": true, "kinetic_energy": "W 75%"}, {"frequency_cm-1": 464, "symmetry": "A1 (∥ c)", "relative_intensity": 42, "raman_active": true, "kinetic_energy": "N 80%, Mg 16%"}, {"frequency_cm-1": 523, "symmetry": "B2 (∥ b)", "relative_intensity": 30, "raman_active": true, "kinetic_energy": "N 81%, Mg 18%"}, {"frequency_cm-1": 524, "symmetry": "B1 (∥ a)", "relative_intensity": 24, "raman_active": true, "kinetic_energy": "N 78%, Mg 22%"}, {"frequency_cm-1": 532, "symmetry": "B2 (∥ b)", "relative_intensity": 18, "raman_active": true, "kinetic_energy": "N 91%"}, {"frequency_cm-1": 719, "symmetry": "B1 (∥ a)", "relative_intensity": 100, "raman_active": true, "kinetic_energy": "N 91%", "motion": "stretches W–N"}, {"frequency_cm-1": 760, "symmetry": "A1 (∥ c)", "relative_intensity": 80, "raman_active": true, "kinetic_energy": "N 93%", "motion": "stretches W–N"}, {"frequency_cm-1": 780, "symmetry": "B2 (∥ b)", "relative_intensity": 27, "raman_active": true, "kinetic_energy": "N 93%", "motion": "stretches W–N"}, {"frequency_cm-1": 790, "symmetry": "B2 (∥ b)", "relative_intensity": 39, "raman_active": true, "kinetic_energy": "N 92%", "motion": "stretches W–N"}, {"frequency_cm-1": 917, "symmetry": "B2 (∥ b)", "relative_intensity": 0, "raman_active": true, "kinetic_energy": "N 98%", "motion": "stretches W–N"}], "all_absorbing_lines_cm-1": [139, 145, 219, 240, 241, 260, 265, 278, 305, 306, 324, 333, 355, 363, 369, 377, 443, 453, 459, 464, 472, 513, 520, 523, 524, 532, 535, 561, 719, 736, 760, 780, 790, 911, 917], "their_relative_intensities": [0, 0, 0, 1, 0, 2, 10, 7, 0, 0, 1, 11, 2, 0, 9, 1, 2, 2, 3, 42, 0, 2, 2, 30, 24, 18, 2, 3, 100, 0, 80, 27, 39, 0, 0]}, "structure": {"cell": {"a": 6.734, "b": 5.821, "c": 5.244}, "sites": [["Mg", "2a", 0, 0.1622, 0], ["Mg", "4b", 0.2477, 0.3312, 0.4994], ["W", "2a", 0, 0.8295, 0.4911], ["N", "2a", 0, 0.1361, 0.5978], ["N", "2a", 0, 0.8271, 0.1378], ["N", "4b", 0.2308, 0.6772, 0.5986]], "relaxed_in": "r²SCAN", "starting_structure": "a calculated one from the Open Quantum Materials Database"}, "ground_state": {"method": "r²SCAN", "program": "dft", "energy_above_hull_meV_per_atom": 0, "magnetic_order": "none"}, "notes_on_the_results": {"notes": ["The Born charges, as means over directions and each element's atoms, are 2.08 for Mg, 3.14 for W and −2.35 for N."]}, "run_times": {"this_property": ["r²SCAN DFPT Γ-point phonons, permittivity and Born charges with their ground state (16 atoms, 48 k-points, 192-point k-mesh for the field's response in a reduced basis): 7.6 min on 16 vCPUs (AMD EPYC)."]}}